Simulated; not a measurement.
{"fragment": "CH2CCH2", "formula": "C3H4", "face": "MnP-type RhSi(011)", "about": "Part of a network of reactions for the thermal atomic layer deposition of RhSi on itself. The slab was cut from the crystal at rev-vdW-DF2's lattice (a = 5.570, b = 3.107, c = 6.393 Å), and is 7.0 Å thick, with its lowest 50% of atoms held and Si outermost. In rev-vdW-DF2 it had the lowest surface energy of 38 endings of 9 low-index faces that aren't polar, each in its smallest cell, at chemical potentials midway between those of the film's equilibria with its two neighbouring solids. In rev-vdW-DF2's tests of this slab with Cl, CO and an adatom, a finer k-mesh than the energies' moved an energy of adsorption by up to 0.02 eV (1.2%), and more held layers by 0.05 eV (3.8%), where the percentages are of those energies' mean size. The film is taken to be this form of the crystal, though it may grow in another, or be amorphous.", "method": "Plane-wave PAW DFT. rev-vdW-DF2 made the structures and vibrations, from starts that learned potentials proposed, and r²SCAN+rVV10, optB88-vdW and RPBE are single points on those structures. optB88-vdW is close kin to rev-vdW-DF2, so their agreement shows little, and RPBE has no dispersion, so it binds large fragments too weakly. A star marks what is adsorbed. Each fragment is alone in its cell on a clean face, where a film that grows is crowded and rough. Energies are electronic, with no zero-point energy unless they say so. The slab is Rh48Si48, with its lowest 48 atoms held, in a cell of 1.58 nm² by 22.5 Å, with a dipole correction. Its k-mesh is 2×2 shifted for structures and 2×2 shifted for energies, which are extrapolated from a Gaussian smearing of 0.2 eV. Each energy had a search for lower electronic states. rev-vdW-DF2's also tested for a magnet, and the other methods have spin only where it found one. Free molecules and solids were relaxed in rev-vdW-DF2 too, in cells and meshes of their own, and each method has one cutoff for them and the slab. Atoms count as bonded within 1.22 times the sum of their covalent radii plus 0.1 Å, and hollows of different stacking aren't told apart. Wavenumbers are with the slab held still, so by the reduced mass the stretch of a bond to one of its atoms is too low, by up to about half where that atom is much the lighter.", "search": "The learned potential PET-MAD relaxed 112 starts, which were made by docking it at random sites. It then tried 64 changes to the lowest. Another learned potential relaxed 144 more starts. DFT relaxed 5 of the proposed structures.", "known_errors": ["Against 9 binding energies of H, O and small molecules on Ru, Rh and Ir, derived from measurements, the mean absolute error was 0.33 eV (29% of the mean size) in rev-vdW-DF2, 0.49 (43%) in r²SCAN+rVV10, 0.33 (29%) in optB88-vdW and 0.29 (25%) in RPBE. In rev-vdW-DF2, all of them were too strong. RPBE's error is mostly that of NH₃ and two alkanes, which it binds too weakly or not at all. In rev-vdW-DF2, 7 differences between them of over 0.2 eV (0.61 on average) were 25% off, and 100% had the right sign. So rev-vdW-DF2 missed our pass mark (0.2 eV and 25%, with differences under 50% off and 85% right in sign). Trends between faces are barely tested. No measured case had a halogen, a precursor or a large ligand, or was on Mo or a compound.", "A random 75 early fragments were searched again, about three times as hard and from another seed. In rev-vdW-DF2 that found a state over 0.1 eV lower (3% of a mean formation energy) in 6 of them, by at most 0.8 eV. The larger ones among them had had about 50 to 65 starts on PET-MAD, where later ones have 112."], "first_starts_that_became_something_else_on_PET-MAD": {"cyclo[CCH2CH2]*": 2}, "adsorption_energy_eV": {"reaction": "CH2CCH2(g) → CH2CCH2*", "rev-vdW-DF2": -1.84, "r²SCAN+rVV10": -2.06, "optB88-vdW": -1.79, "RPBE": -0.94, "range": "1.12 eV, 68% of their mean size (0.27 eV without RPBE)", "signs": "agree"}, "formation_energy_eV": {"reaction": "3 CH4(g) → CH2CCH2* + 4 H2(g)", "rev-vdW-DF2": 2.87, "r²SCAN+rVV10": 3.14, "optB88-vdW": 2.85, "RPBE": 3.91, "range": "1.06 eV, 33% of their mean size (0.29 eV without RPBE)", "signs": "agree"}, "desorption": {"about": "Whole, by detailed balance with an ideal gas, assuming that every collision sticks with no barrier, on 15 sites a nm². It may react sooner. The adsorbate's atoms vibrate harmonically on a rigid slab, with imaginary modes and those under 50 cm⁻¹ raised to that, which understates the entropy of what is loosely bound.", "°C": [200, 300, 400], "rev-vdW-DF2_zero_point_change_on_adsorbing_eV": 0.1, "free_energy_of_adsorption_at_10_Pa_eV": {"rev-vdW-DF2": [-0.44, -0.16, 0.11], "r²SCAN+rVV10": [-0.66, -0.38, -0.11], "optB88-vdW": [-0.39, -0.11, 0.16], "RPBE": [0.46, 0.74, 1.02]}, "log10_rate_constant_per_s": {"rev-vdW-DF2": [-0.6, 2.6, 4.9], "r²SCAN+rVV10": [-3.0, 0.7, 3.2], "optB88-vdW": [-0.1, 3.1, 5.3], "RPBE": [9.0, 10.6, 11.7], "range": [12.0, 9.9, 8.5], "range_without_RPBE": [2.9, 2.4, 2.1]}}, "in_rev-vdW-DF2": {"bonded": "C to 1 Rh; C to 1 Rh and 1 Si; C to 1 Si", "bonds_to_the_slab_Å": {"C1–Rh(s)": [2.35], "C4–Si(s)": [1.92], "C4–Rh(s)": [2.27], "C5–Si(s)": [1.93]}, "own_bonds_Å": {"C1–H2": 1.1, "C1–H3": 1.09, "C1–C4": 1.4, "C4–C5": 1.53, "C5–H6": 1.1, "C5–H7": 1.1}, "bader_charge_e": -1.25, "bader_charges_e": {"C1": -0.11, "H2": 0.04, "H3": 0.05, "C4": -0.68, "C5": -0.6, "H6": 0.03, "H7": 0.02}, "work_function_eV": {"clean": 4.84, "with_it": 4.65}, "d_band_centre_of_the_bonded_atoms_when_clean_eV": -2.07, "largest_move_of_a_slab_atom_Å": 0.28, "wavenumbers_cm-1": "143 202 267 303 444 501 584 685 732 865 878 1006 1047 1136 1297 1381 1447 2951 2998 3013 3084", "poses_and_their_eV_above_it_on_the_structures_mesh": [["C to 1 Rh; C to 1 Rh and 1 Si; C to 1 Si", 0.0], ["C to 1 Rh; C to 1 Rh and 1 Si; C to 1 Si", 0.02], ["C to 1 Si; C to 2 Rh; C to 1 Rh", 0.3], ["C to 1 Si (×2); C to 1 Rh and 1 Si", 0.33], ["C to 1 Si (×2); C to 1 Rh and 1 Si", 0.4]], "structure_Å": "C1 0.00 0.00 1.54; H2 -0.78 -0.57 2.05; H3 -0.18 1.07 1.45; C4 1.30 -0.52 1.43; C5 1.55 -1.95 1.93; H6 2.58 -2.10 2.28; H7 0.84 -2.22 2.73; Rh(s) 0.41 -0.76 -0.64; Si(s) 2.51 0.33 0.22; Si(s) 1.24 -2.86 0.25"}, "run_times": ["a search for a fragment's poses with the learned potential PET-MAD (103 atoms): 700 s on 16 vCPUs (Intel Xeon).", "relaxations with a learned potential, and not DFT (103 atoms): 15 s on one shared H100.", "rev-vdW-DF2 relaxation of a slab, 6 runs (96 to 103 atoms): 34 to 1,098 s each on 16 vCPUs (AMD EPYC, Intel Xeon).", "rev-vdW-DF2 single point on a slab, with a search for lower electronic states, 3 runs (96 to 103 atoms): 20 to 792 s each on 16 vCPUs (AMD EPYC, Intel Xeon).", "r²SCAN+rVV10 single point on a slab, with a search for lower electronic states, 2 runs (96 to 103 atoms): 98 to 140 s each on 16 vCPUs (AMD EPYC).", "optB88-vdW single point on a slab, with a search for lower electronic states, 2 runs (96 to 103 atoms): 34 to 46 s each on 16 vCPUs (AMD EPYC).", "RPBE single point on a slab, with a search for lower electronic states, 2 runs (96 to 103 atoms): 19 to 30 s each on 16 vCPUs (AMD EPYC).", "rev-vdW-DF2 force constants of an adsorbate by finite differences in the DFT code, 2 runs (103 atoms): 331 to 420 s each on 16 vCPUs (AMD EPYC)."]}